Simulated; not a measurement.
{"formula": "K3La2DyTe6", "space_group": "C2/m", "property": "electric field gradients and quadrupole couplings", "method": {"name": "r²SCAN+rVV10", "program": "our DFT code", "known_error": "In our tests on 74 crystals, 83 quadrupole couplings of various elements lay typically 10% from the measured ones, and within 25% four times in five, though small ones can be far off."}, "notes": ["The gradients are for atoms at rest. Vzz is the tensor's principal value of largest size. A coupling is the size of eQVzz/h, for the isotope's tabulated quadrupole moment Q (Stone, IAEA, INDC(NDS)-0833, 2021). A site's number counts its element's sites in the structure's order.", "Spin–orbit coupling is left out, which can move the gradients at and beside Te. In our tests it moved some heavy elements' by next to nothing, and Bi's in Bi₂Se₃ by over half.", "Any hyperfine field from the 4f moments of Dy is left out.", "The remaining notes are on the crystal's structure and ground state.", "Dy is calculated as trivalent, with its 4f electrons held in the core, so their moment and levels are left out. Its PAW file is pslibrary's, regenerated with an added f projector that was set by agreement with VASP.", "The gap in r²SCAN+rVV10 is typically 20 to 30% too narrow, by our tests.", "With spin–orbit coupling a gap in r²SCAN+rVV10 is usually too narrow, so it needn't be nearer the real one than the gap without.", "The ground state's values with spin–orbit coupling are our DFT code's without it, plus the changes that VASP finds in r²SCAN, since our DFT code can't add it with our PAW files that hold 4f electrons in the core."], "caution": "The crystal's structure or ground state is in some doubt; see the notes after the results.", "values": {"sites": {"K1": {"Vzz_1e21_V_per_m2": -0.83, "asymmetry": 0.53, "isotope": "39K", "quadrupole_coupling_size_MHz": 1.21, "highest_NQR_line_MHz": 0.634}, "K2": {"Vzz_1e21_V_per_m2": -0.74, "asymmetry": 0.12, "isotope": "39K", "quadrupole_coupling_size_MHz": 1.07, "highest_NQR_line_MHz": 0.538}, "La": {"Vzz_1e21_V_per_m2": 1.83, "asymmetry": 0.01, "Vzz_axis": "at 57° to its shortest bond (to Te)", "isotope": "139La", "quadrupole_coupling_size_MHz": 9.12, "highest_NQR_line_MHz": 1.95}, "Dy": {"Vzz_1e21_V_per_m2": null}, "Te1": {"Vzz_1e21_V_per_m2": 3.52, "asymmetry": 0.12}, "Te2": {"Vzz_1e21_V_per_m2": 3.4, "asymmetry": 0.14}}}, "structure": {"cell": {"a": 7.981, "b": 13.825, "c": 8.514, "beta": 108.24}, "sites": [["K", "2a", 0, 0, 0], ["K", "4g", 0, 0.33, 0], ["La", "4h", 0, 0.1662, 0.5], ["Dy", "2d", 0, 0.5, 0.5], ["Te", "4i", 0.2513, 0, 0.718], ["Te", "8j", 0.2332, 0.339, 0.717]], "relaxed_in": "r²SCAN+rVV10", "starting_structure": "a calculated one from the Alexandria database"}, "ground_state": {"method": "r²SCAN+rVV10", "program": "our DFT code", "energy_above_hull_meV_per_atom": 5, "magnetic_order_without_4f_moments": "none"}, "notes_on_the_results": {"notes": ["In 10²¹ V/m², Vzz comes out as −0.14 (asymmetry 0.37) at Dy. That isn't given as a value, since the 4f electrons are frozen as a round shell, which leaves out their own gradient.", "The remaining notes are on the crystal's structure and ground state.", "The ground state's band edges weren't searched for again with spin–orbit coupling, so its gap with that may be too wide."]}, "run_times": {"this_property": ["Our DFT code, r²SCAN+rVV10 single point with electric field gradients (12 atoms, 100 k-points): 14 s on 16 vCPUs (Intel Xeon)."]}}